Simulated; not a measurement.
{"formula": "C4H5O3F3", "space_group": "C2", "property": "band gap", "method": {"name": "HSE06, without phonons or spin–orbit coupling, but for the values that name the coupling", "program": "dft", "known_error": "In our tests on crystals of molecules or rare-gas atoms, HSE06's gap was 2 to 4.6 eV narrower than our G₀W₀'s and 3.8 narrower than one measured band gap, though 0.3 above one edge of absorption."}, "notes": ["HSE06's band edges were sought on its k-mesh, at points where the ground state's bands lie at or near their edges, and where its own levels pointed to a narrower gap. So a place that symmetry doesn't fix is usually taken from those bands, and is only rough.", "Coordinates of k are in the reciprocal axes of the conventional cell."], "structure": {"cell": {"a": 10.397, "b": 5.823, "c": 10.226, "beta": 113.33}, "sites": [["C", "4c", 0.0574, 0, 0.2706], ["C", "4c", 0.1682, 0.7464, 0.142], ["C", "4c", 0.1726, 0.9784, 0.2156], ["C", "4c", 0.1824, 0.5027, 0.6609], ["H", "4c", 0.0436, 0.9785, 0.8181], ["H", "4c", 0.0628, 0.169, 0.3177], ["H", "4c", 0.069, 0.8689, 0.3502], ["H", "4c", 0.1581, 0.4212, 0.1701], ["H", "4c", 0.2195, 0.1325, 0.0667], ["O", "4c", 0.157, 0.5725, 0.2171], ["O", "4c", 0.1596, 0.1583, 0.119], ["O", "4c", 0.1761, 0.7358, 0.0265], ["F", "4c", 0.0808, 0.4935, 0.7112], ["F", "4c", 0.1568, 0.339, 0.5621], ["F", "4c", 0.1705, 0.7067, 0.5959]], "relaxed_in": "r²SCAN+rVV10", "starting_structure": "a measured one from the Crystallography Open Database"}, "values": {"band_gap_eV": 6.97, "gap_type": "indirect", "valence_top_at": "near k = (0, 0.6, 0)", "conduction_bottom_at": "near k = (0.37, 0, 0.27)", "least_direct_gap_eV": 7.04, "least_direct_gap_at": "near k = (0, 0.6, 0)", "band_gap_with_spin_orbit_eV": 6.97}, "ground_state": {"method": "r²SCAN+rVV10", "program": "dft", "energy_above_hull_meV_per_atom": 190, "band_gap_eV": 5.6, "magnetic_order": "none"}, "notes_on_the_results": {"notes": ["Spin–orbit coupling doesn't change the gap in r²SCAN on this structure, and so is taken not to change HSE06's.", "The remaining notes are on the crystal's structure and ground state.", "Its volume ends 7% smaller than in the measured structure from which it began. The calculation leaves out thermal and zero-point expansion."]}, "run_times": {"this_property": ["HSE06 single point with band energies (30 atoms, 24 k-points, bands at 5 k-points): 50 s on 16 vCPUs (Intel Xeon).", "r²SCAN single point (30 atoms, 32 k-points): 16 s on 4 vCPUs (Intel Xeon).", "r²SCAN single point (30 atoms, 160 k-points): 20 s on 16 vCPUs (Intel Xeon).", "r²SCAN single point with band energies, 2 runs (30 atoms, 32 k-points): 10 s (bands at 26 k-points) and 16 s (bands at 78 k-points) on 16 vCPUs (Intel Xeon).", "r²SCAN+SOC single point with band energies (30 atoms, 32 k-points, with a search for the band edges over many further k-points): 94 s on 16 vCPUs (Intel Xeon).", "Together these used 52 vCPU-minutes.", "Of these, the runs added for a study of the band edges with spin–orbit coupling (methods run: r²SCAN, r²SCAN+SOC) used 38 vCPU-minutes.", "A calculation may also rest on runs that weren't added for it."]}}